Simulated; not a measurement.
{"material": "amorphous Hf₅₇Si₄₃ oxynitride with 12% N", "nominal_atomic_percent": {"Hf": 19.75, "N": 7.84, "O": 57.52, "Si": 14.9}, "how_its_cells_were_made": "The learned potential PET-MAD-S 1.6 cooled 6 melts of about 101 atoms (starting temperature 4200 to 4500 K) at 92 to 99 K/ps, with its pressure corrected to DFT's, to 45% of their starting temperature, and then to 300 K in a few ps. VASP, in r²SCAN+rVV10 without spin, then relaxed each glass's atoms and volume at 0 K. Springs kept the hot anions from pairing. So fast a quench leaves more disorder than a real glass has, and the composition may really crystallise or unmix.", "cell": "Number 1 of 6. One cell's values scatter about the glass's.", "atoms_in_the_cell": {"Hf": 20, "N": 8, "O": 58, "Si": 15}, "structure": {"method": "A learned potential's quench, last relaxed in r²SCAN+rVV10 by our DFT code.", "cubic_cell_side_angstrom": 10.973, "positions_angstrom": {"Hf": [[9.66, 10.85, 7.01], [2.95, 7.11, 9.04], [5.43, 3.34, 4.98], [0.7, 3.63, 4.47], [9.23, 7.39, 7.36], [8.53, 5.81, 4.25], [5.95, 2.58, 10.9], [7.5, 2.49, 7.14], [1.25, 10.89, 5.05], [1.17, 3.28, 0.28], [3.32, 2.28, 2.42], [3.31, 1.02, 10.16], [3.66, 6.0, 3.68], [8.8, 3.02, 1.78], [9.35, 1.65, 9.78], [4.98, 0.06, 5.17], [1.2, 2.4, 7.77], [0.71, 6.93, 4.16], [9.14, 6.53, 1.0], [6.33, 6.38, 6.71]], "N": [[5.51, 1.56, 6.5], [2.0, 1.34, 0.79], [9.77, 0.22, 4.6], [2.19, 5.64, 7.79], [5.08, 8.32, 6.07], [10.29, 5.9, 8.38], [5.07, 1.91, 9.21], [1.63, 7.64, 10.61]], "O": [[2.86, 8.46, 7.59], [2.26, 6.66, 2.36], [4.92, 7.54, 3.47], [9.09, 9.06, 5.94], [8.32, 1.21, 2.71], [10.85, 3.47, 9.41], [3.28, 3.84, 0.83], [9.8, 2.86, 3.79], [6.21, 9.86, 4.2], [7.4, 7.28, 8.04], [4.62, 1.52, 3.94], [4.38, 5.38, 5.63], [6.78, 3.68, 1.73], [7.36, 2.32, 4.9], [0.49, 4.06, 6.67], [0.34, 9.12, 4.26], [6.39, 4.19, 6.64], [9.02, 5.08, 10.64], [6.57, 4.86, 3.93], [10.74, 0.23, 2.03], [4.92, 5.53, 1.87], [4.68, 6.02, 8.03], [7.87, 2.22, 0.04], [10.49, 5.25, 4.38], [10.31, 2.46, 0.63], [3.16, 10.13, 5.49], [4.04, 3.88, 3.57], [1.46, 3.18, 2.67], [9.25, 8.14, 10.81], [1.92, 5.24, 4.55], [2.15, 0.56, 3.23], [9.02, 10.83, 10.55], [2.18, 2.68, 9.55], [7.08, 7.3, 4.89], [2.96, 10.03, 10.09], [1.75, 9.64, 1.43], [1.28, 1.9, 5.61], [0.55, 10.35, 6.73], [9.52, 9.25, 8.43], [0.92, 5.23, 0.45], [7.36, 6.49, 2.01], [8.87, 9.49, 2.95], [0.21, 6.89, 6.26], [9.3, 2.0, 6.27], [2.62, 7.6, 4.96], [8.42, 5.79, 6.22], [8.14, 0.88, 8.2], [4.6, 1.5, 0.92], [3.78, 6.3, 10.64], [10.9, 7.09, 1.89], [5.55, 4.45, 10.53], [9.59, 7.46, 4.06], [8.51, 3.54, 8.6], [10.78, 1.13, 8.36], [3.7, 3.44, 7.1], [9.13, 4.88, 2.35], [0.32, 9.91, 10.2], [2.96, 1.12, 7.83]], "Si": [[9.73, 9.48, 10.06], [3.4, 8.52, 6.08], [9.64, 4.6, 9.22], [9.64, 9.08, 4.38], [6.45, 5.17, 2.3], [1.37, 0.19, 1.83], [9.4, 0.03, 2.88], [4.36, 1.98, 7.7], [5.84, 8.3, 4.54], [1.69, 9.3, 10.8], [1.29, 6.69, 1.02], [8.92, 1.78, 4.65], [4.31, 5.02, 0.39], [3.67, 5.1, 7.12], [0.57, 5.62, 7.24]]}}, "density": {"method": "The volume that VASP's r²SCAN+rVV10 gave after the learned potential's quench.", "known_error": "It was 4% from the measured density (root mean square) in 45 oxide glasses and dense films.", "g_per_cm3": 6.32}, "thermal_conductivity": {"method": "Calculated by the harmonic theory of Allen and Feldman, in r²SCAN+rVV10 without spin, by our plane-wave PAW DFT code. That relaxed the cell's atoms again at its volume, to 0.003 eV/Å, and found its force constants by perturbation theory, at 500 eV and Γ. They were interpolated to 4×4×4 wavevectors, with the long-ranged forces of the Born charges. A mode's diffusivity sums its couplings to the others by the heat flux, and we gave that sum's delta function a Gaussian's standard deviation of 1.3 meV, which is four spacings of the lower half of the modes. The modes have Bose–Einstein statistics, and the structure is frozen at every temperature. Anharmonicity, the long free paths of sound waves, any electrons' heat and a film's interfaces are left out.", "known_error": "It usually reads low, and it failed its check on films. For about 55 bulk oxide glasses at room temperature, it gave a median 0.8 of the measured value, and 0.65 to 1.1 for eight in ten. About a quarter of those were measured as diffusivities, which we multiplied by our own heat capacities. For 19 oxide and nitride films the median was 0.8 too, but that range was 0.5 to 1.6, and it predicted the changes between one laboratory's films no better than assuming none. In–Zn and In–Ga–Zn oxides read 0.45 to 0.75, and no oxide of Hf or Zr could be checked. Other temperatures are nearly unchecked, and the cold values can be much lower still, as Si₃N₄'s was at 100 K.", "at_300_k_w_per_m_k": 0.624, "along_x_y_and_z_at_300_k_w_per_m_k": [0.616, 0.62, 0.636], "by_temperature_w_per_m_k": {"100 K": 0.312, "150 K": 0.426, "200 K": 0.511, "250 K": 0.575, "300 K": 0.624, "400 K": 0.689, "500 K": 0.729, "600 K": 0.754}}, "dielectric_response": {"method": "Perturbation theory in r²SCAN+rVV10 by our DFT code, on a shifted 2×2×2 mesh, with the ions' part from the harmonic modes at Γ. One soft mode can dominate that part in a cell.", "known_error": "These weren't themselves checked against measurements. In 356 oxide cells both constants were a median 2% above those of a method in VASP, whose static constant erred by about 25% against measured oxides. That one was 1.6 to 1.8 times too high for five of nine films with much La or Zr, and only 0.4 to 0.6 of the four highest measured constants, those of Nb₂O₅, SrTa₂O₆, LaLuO₃ and a bismuth borate.", "electronic_dielectric_constant": 3.55, "static_dielectric_constant": 12.8, "mean_born_charges_e": {"Hf": 4.67, "N": -2.48, "O": -2.14, "Si": 3.37}}, "run_times": ["r²SCAN+rVV10 relaxation, perturbation theory with a field and Allen–Feldman sums in our DFT code (101 atoms): 718 s on 16 vCPUs (AMD EPYC)."]}